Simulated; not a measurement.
{"formula": "Y4ZrAl5", "space_group": "P4/mmm", "property": "plasma frequency and Fermi velocity", "method": {"name": "r²SCAN", "program": "The DFT code and BoltzTraP2 26.3.1", "known_error": "In our tests on 28 metals, its plasma frequencies missed the measured ones by 13% in the median and were mostly too high, most of all in the magnets Fe and FeSn, at 1.7 and 2.6 times the measured."}, "notes": ["BoltzTraP2 interpolated the bands from 10656 irreducible k-points. The sums over the Fermi surface are at 300 K, without spin–orbit coupling. The plasma frequency is Drude's, unscreened. All electrons are taken to have one mean free path λ, which isn't calculated. Correlations that make electrons heavier are left out.", "These are the figures of the magnetic order that is given, and can change much with that order.", "The remaining notes are on the crystal's structure and ground state.", "r²SCAN can give a metal moments that are too large, or that the real one lacks, and can choose the wrong order."], "caution": "The crystal's structure or ground state is in some doubt; see the notes after the results.", "structure": {"cell": {"a": 3.608, "c": 17.345}, "sites": [["Y", "2g", 0, 0, 0.19], ["Y", "2g", 0, 0, 0.3963], ["Zr", "1a", 0, 0, 0], ["Al", "1d", 0.5, 0.5, 0.5], ["Al", "2h", 0.5, 0.5, 0.0816], ["Al", "2h", 0.5, 0.5, 0.293]], "relaxed_in": "r²SCAN", "starting_structure": "a calculated one from the Alexandria database"}, "values": {"plasma_frequency_eV": 3.06, "rms_fermi_velocity_1e5_m_per_s": 4.72, "resistivity_times_mean_free_path_1e-16_ohm_m2": 27.3, "lowest_plasma_frequency_eV": 2.35, "highest_plasma_frequency_eV": 3.36, "resistivity_times_mean_free_path_along_best_axis_1e-16_ohm_m2": 22.8, "resistivity_times_mean_free_path_along_worst_axis_1e-16_ohm_m2": 45.3, "spin_polarisation_of_current_percent": -4}, "ground_state": {"method": "r²SCAN", "program": "dft", "energy_above_hull_meV_per_atom": 72, "magnetic_order": "ferromagnetic", "kind_of_order_is_decided_in_this_method": false}, "notes_on_the_results": {"notes": ["The plasma frequency is 3.36 eV in the ab plane and 2.35 along c, with a root mean square of 3.06.", "The resistivity times λ is 22.8 × 10⁻¹⁶ Ω m² in the ab plane and 45.3 along c, with a harmonic mean of 27.3.", "The mean plasma frequency is 2.12 eV for the majority spin and 2.21 eV for the minority spin, which add in squares. In these sums the two spins have 0.14 and 0.22 states per eV and atom, with root-mean-square velocities of 5.29 and 4.32 × 10⁵ m/s. With one relaxation time, the current's spin polarisation is 4%, in favour of the minority spin.", "The remaining notes are on the crystal's structure and ground state.", "The magnetic order is undecided, since the lowest states are too close to rank with confidence."]}, "run_times": {"this_property": ["r²SCAN single point with band energies, 28 runs (10 atoms, 392 k-points, spin-polarised): from 15 s (bands at 45 k-points) to 50 s (bands at 969 k-points) on 16 vCPUs (AMD EPYC), summing to 16 min.", "BoltzTraP2, band interpolation and Boltzmann transport, 5 runs (10 atoms, 16 bands): from 7 s (45 irreducible k-points) to 32 s (1,520 irreducible k-points) on 4 vCPUs (AMD EPYC), summing to 73 s.", "BoltzTraP2, band interpolation and Boltzmann transport, 2 runs (10 atoms, 16 bands): 93 s (4,023 irreducible k-points) and 11 min (10,656 irreducible k-points) on 32 vCPUs (AMD EPYC).", "Together these used 11 vCPU-hours."]}}